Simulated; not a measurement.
{"formula": "TlBa2SbO6", "space_group": "Fm-3m", "property": "Seebeck coefficient against doping and temperature", "of": {"carriers": "holes"}, "method": {"name": "Boltzmann equation at a constant relaxation time, on HSE06's bands with spin–orbit coupling", "program": "The DFT code and BoltzTraP2 26.3.1", "known_error": "In our tests on 16 doped crystals with gaps under 1 eV in r²SCAN, it missed 66 measured coefficients by 20 μV/K in the median, and nine in ten by under 70. Our tests had bands that were fitted to HSE06's levels at fewer k-points."}, "notes": ["Each mass is that of one parabolic band with as many holes and the same conductivity or Seebeck coefficient. Those are of the holes alone, and count the undoped crystal's own among them.", "While one sign of carrier conducts, the coefficient depends on how the relaxation time changes with energy, and not on its length. The second set of values has scattering in proportion to the density of states, which in doped crystals missed measurements by more, nearly always falling short, and sometimes had the wrong sign.", "Doping only moves the Fermi level in the static crystal's bands, which is crude at 10²¹ per cm³. Phonon drag and polarons are left out, and whether the crystal can be so doped or so heated isn't calculated."], "caution": "Some of these results are doubtful; see the notes after them.", "structure": {"cell": {"a": 8.42}, "sites": [["Tl", "4a", 0, 0, 0], ["Ba", "8c", 0.25, 0.25, 0.25], ["Sb", "4b", 0.5, 0.5, 0.5], ["O", "24e", 0.2642, 0, 0]], "relaxed_in": "r²SCAN", "starting_structure": "a calculated one from the Open Quantum Materials Database"}, "values": {"net_doping_per_cm3": [1e+18, 1e+19, 1e+20, 1e+21], "seebeck_coefficient_microvolt_per_K": {"300 K": [697, 499, 302, 132], "600 K": [803, 605, 408, 221], "900 K": [678, 652, 456, 261]}, "seebeck_coefficient_with_scattering_by_density_of_states_microvolt_per_K": {"300 K": [656, 458, 259, 68], "600 K": [728, 541, 344, 156], "900 K": [-670, 250, 396, 208]}, "conductivity_over_relaxation_time_1e18_per_ohm_m_s": {"300 K": [0.028, 0.28, 2.7, 23], "600 K": [0.021, 0.21, 2.1, 19], "900 K": [0.019, 0.17, 1.7, 16]}, "undoped_seebeck_coefficient_microvolt_per_K": {"600 K": -654, "900 K": -434}, "undoped_seebeck_coefficient_with_scattering_by_density_of_states_microvolt_per_K": {"600 K": -841, "900 K": -530}, "undoped_conductivity_over_relaxation_time_1e18_per_ohm_m_s": {"600 K": 0.00032, "900 K": 0.02}, "undoped_carriers_of_each_sign_per_cm3": {"600 K": 1600000000000000.0, "900 K": 1.1e+17}, "fermi_level_below_the_valence_band_top_eV": {"300 K": [-0.15, -0.09, -0.03, 0.05], "600 K": [-0.37, -0.25, -0.13, 0.0], "900 K": [-0.6, -0.42, -0.24, -0.06]}, "conductivity_mass_in_electron_masses": {"300 K": [1.0, 1.0, 1.0, 1.2], "600 K": [1.4, 1.4, 1.4, 1.5], "900 K": [1.7, 1.7, 1.7, 1.7]}, "seebeck_mass_in_electron_masses": {"300 K": [4.8, 4.8, 4.8, 5.1], "600 K": [5.5, 5.5, 5.5, 5.7], "900 K": [5.4, 5.4, 5.4, 5.3]}, "highest_power_factor_over_relaxation_time_1e10_W_per_m_K2_s": {"300 K": 40, "600 K": 93, "900 K": 110}, "doping_at_that_power_factor_per_cm3": {"300 K": 1e+21, "600 K": 1e+21, "900 K": 1e+21}, "seebeck_coefficient_at_that_power_factor_microvolt_per_K": {"300 K": 132, "600 K": 221, "900 K": 261}, "gap_of_these_bands_eV": 1.11}, "ground_state": {"method": "r²SCAN", "program": "dft", "energy_above_hull_meV_per_atom": 5, "magnetic_order": "none"}, "notes_on_the_results": {"notes": ["HSE06's levels were calculated at every k-point. A rough fit to them, from r²SCAN's bands, served only to choose the first of those k-points.", "The bands have a gap of 1.11 eV, against a gap of 0.23 eV in r²SCAN with spin–orbit coupling.", "Within 0.3 eV of their top, the valence bands have maxima at Γ (one valley, shared by 2 bands) and at Γ (one valley, shared by 3 bands, 0.07 eV lower).", "The sums count the calculated bands' states within 1.2 eV of the band edges, with BoltzTraP2's limit on the Fermi function's argument (fd._FD_XMAX) set to 60. For the second set, our script finds the mean squared velocity at each energy in bins of 0.005 meV, on up to eight randomly shifted k-meshes.", "BoltzTraP2 interpolated the bands from 117 k-points that symmetry leaves distinct, and misses further points near the edges by about 2 meV. As a check, the sums were repeated with those further points in the interpolation, with other random shifts. That changes the given tables of Seebeck coefficients and conductivities by 1% or less, with a coefficient's size taken as at least 86 μV/K and at most 500.", "The undoped crystal's own electrons and holes change the coefficient by 10 μV/K or more up to 10¹⁸ per cm³ at 900 K, and the second set's often at heavier doping and lower temperature too. Those values hang on the gap, and on giving electrons and holes the same relaxation time.", "The undoped values hang on the gap, and the coefficient above all on the assumption that electrons and holes have the same relaxation time. At 600 K they hold only for a perfect crystal, since a real one's defects can outnumber so few carriers. At 300 K so few carriers cross the gap that they aren't given.", "The highest power factor is sought among the dopings of 10¹⁷ to 10²¹ per cm³ that give the coefficient the carriers' own sign, and leave the Fermi level within 0.5 eV of the gap. At 300, 600 and 900 K it is still rising at one of those limits.", "The remaining notes are on the crystal's structure and ground state.", "The crystal lies 5 meV per atom above another structure of this formula, one built by analogy with a form of Ba₂LaSbO₆, in space group R-3.", "In r²SCAN, a gap as narrow as this crystal's is often half the real one, or less."]}, "run_times": {"this_property": ["r²SCAN+SOC single point with band energies, 3 runs (10 atoms, 5×5×5 k-mesh): from 8 s (bands at 20 k-points) to 14 s (bands at 66 k-points) on 16 vCPUs (AMD EPYC), summing to 31 s.", "r²SCAN+SOC single point with band energies, 4 runs (10 atoms, 5×5×5 k-mesh): from 12 s (bands at 7 k-points) to 20 s (bands at 9 k-points) on 4 vCPUs (AMD EPYC), summing to 60 s.", "Gaussian-process model of a hybrid's correction to the bands, 4 runs: 2 s each on 4 vCPUs (AMD EPYC), summing to 8 s.", "HSE06+SOC single point with band energies, 3 runs (10 atoms, 3×3×3 k-mesh, light settings): from 51 s (bands at 20 k-points) to 89 s (bands at 26 k-points) on 16 vCPUs (AMD EPYC), summing to 3.3 min.", "HSE06+SOC single point with band energies, 2 runs (10 atoms, 3×3×3 k-mesh, light settings): 43 s (bands at 4 k-points) and 3.5 min (bands at 129 k-points) on 16 vCPUs (Intel Xeon).", "HSE06+SOC single point with band energies (10 atoms, 3×3×3 k-mesh, bands at 14 k-points, light settings): 3.2 min on 4 vCPUs (Intel Xeon).", "BoltzTraP2, band interpolation and Boltzmann transport, 2 runs (10 atoms, 12 bands): 26 s (117 irreducible k-points) and 28 s (145 irreducible k-points) on 4 vCPUs (AMD EPYC).", "BoltzTraP2, band interpolation and search for valleys (10 atoms, 12 bands, 117 irreducible k-points): 9 s on 4 vCPUs (AMD EPYC).", "Together these used 2.5 vCPU-hours."]}}